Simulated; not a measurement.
{"series": "Wet etching of In(OH)₂(H₂O)–OSn(OH)₃, with 3 further water molecules", "what_changes": "the etchant", "about": "These values are gathered from the members' own records, and the series may have further members that aren't given here. A pair of members is compared in the methods that have both. The methods disagree on it if two put it in opposite orders, each by more than any stated margin, and it's otherwise too close to tell if one is within that margin. Signs are counted likewise. A percentage is null where the mean size is within the margin. Agreement between methods doesn't show that they're right.", "quantities": [{"quantity": "the free-energy barrier at 25 °C, in kJ/mol, as the largest rise from the separate reactants, their complex or an intermediate", "methods_and_checks": ["Each cluster is a free molecule, whose name gives the bond that breaks after a dash, or as atoms 1 and 2 of its SMILES, and one step's rate isn't a film's etch rate. The functionals' values are def2-TZVPD single points by PySCF 2.15.1, in SMD water unless another continuum is named, on B3LYP-D4's structures, which a learned potential proposed, and with B3LYP-D4's vibrations. Any CCSD(T) is Psi4 1.11's DLPNO, with MP2's correction to the basis limit and ωB97M-V's solvation. The separate reactants are the cluster alone, and the etchant with its waters, each at 1 mol/L but for water, which is pure. Every method's barrier is along the path whose top is the lowest found by ωB97M-V, though it may start from a minimum beside that path, and every method's highest free energy is on that same path, which needn't be the lowest by the other methods. These calculations missed their check against measurements. ωB97M-V's barriers are 13 kJ/mol (17%) off on average for molecules in water, and order 49 of 53 clearly different pairs rightly, but its differences are about as far off as the measured ones are large. Against films' etch rates it's 27 kJ/mol (30%) off for Si, Ge and their compounds, and 44 (54%) too low for metals' oxides. It orders only 24 of 35 clear pairs of films rightly, and wrongly makes nitride faster than silica in dilute HF, and Ge slower than Si in H₂O₂.", "A metal starts with at most four neighbours here, fewer than it has in many solids, and so may react far more easily than its film. Its levels include its uptake of water, which is taken to be fast, so they aren't like for like with a nonmetal's. It can take up only the case's own few waters, which it shares with any second metal, so it may still have too few.", {"for": ["OH⁻"], "about": "Water's own path also runs in such a bath, so a barrier above water's doesn't mean that this etchant slows the step."}, {"for": ["HF with H₃O⁺", "HCl"], "about": "The etchant's parts start together, and the cost of bringing them together from a dilute bath is left out."}], "members": [{"member": "water", "note": "Hydrolysis.", "ωB97M-V": 48.4, "PBE0-D3(BJ)": 42.5, "r²SCAN-D4": 46.5, "LC-ωPBE-D3(BJ)": 46.7, "ωB97M-V in C-PCM": 41.6}, {"member": "OH⁻", "note": "Hydrolysis.", "ωB97M-V": 40.9, "PBE0-D3(BJ)": 34.1, "r²SCAN-D4": 36.5, "LC-ωPBE-D3(BJ)": 38.5, "ωB97M-V in C-PCM": 35.6}, {"member": "HF", "note": "Binding first. Its record lists a doubt.", "ωB97M-V": 47.2, "PBE0-D3(BJ)": 40.0, "r²SCAN-D4": 44.9, "LC-ωPBE-D3(BJ)": 43.7, "ωB97M-V in C-PCM": 44.1}, {"member": "F⁻", "note": "Binding first.", "ωB97M-V": 41.8, "PBE0-D3(BJ)": 35.3, "r²SCAN-D4": 38.5, "LC-ωPBE-D3(BJ)": 39.3, "ωB97M-V in C-PCM": 38.7}, {"member": "HF₂⁻", "note": "Binding first.", "ωB97M-V": 53.7, "PBE0-D3(BJ)": 48.2, "r²SCAN-D4": 51.7, "LC-ωPBE-D3(BJ)": 52.8, "ωB97M-V in C-PCM": 59.0}, {"member": "HF with H₃O⁺", "note": "Binding first. Its zero leaves out the coming together of HF and H₃O⁺ from a dilute bath, whose free energy is +21 kJ/mol by ωB97M-V at 1 mol/L, from three waters round each.", "ωB97M-V": 47.1, "PBE0-D3(BJ)": 50.4, "r²SCAN-D4": 45.8, "LC-ωPBE-D3(BJ)": 48.2, "ωB97M-V in C-PCM": 41.7}, {"member": "H₃PO₄", "note": "Binding first.", "ωB97M-V": 42.9, "PBE0-D3(BJ)": 36.9, "r²SCAN-D4": 40.7, "LC-ωPBE-D3(BJ)": 41.5, "ωB97M-V in C-PCM": 27.0}, {"member": "HCl", "note": "Binding first. Its zero leaves out the coming together of Cl⁻ and H₃O⁺ from a dilute bath, whose free energy is +22 kJ/mol by ωB97M-V at 1 mol/L, from three waters round each.", "ωB97M-V": 48.5, "PBE0-D3(BJ)": 41.4, "r²SCAN-D4": 44.4, "LC-ωPBE-D3(BJ)": 46.8, "ωB97M-V in C-PCM": 53.1}, {"member": "H₂O₂, keeping its O–O bond", "note": "Binding first.", "ωB97M-V": 52.2, "PBE0-D3(BJ)": 52.7, "r²SCAN-D4": 48.2, "LC-ωPBE-D3(BJ)": 52.4, "ωB97M-V in C-PCM": 49.8}], "agreement": {"margin": 4.0, "all methods": {"on_each_member's_sign": {"agree": 9, "disagree": 0}, "on_each_pair's_order": {"agree": 17, "disagree": 3, "too_close_to_tell": 16}}, "PBE0-D3(BJ) against ωB97M-V": {"on_each_member's_sign": {"agree": 9, "disagree": 0}, "on_each_pair's_order": {"agree": 21, "disagree": 0, "too_close_to_tell": 15}, "mean_difference": -4.58, "mean_absolute_difference_as_percent_of_the_mean_size": 11.5, "mean_absolute_difference_in_changes_between_members_as_percent_of_their_mean_size": 71.7}, "r²SCAN-D4 against ωB97M-V": {"on_each_member's_sign": {"agree": 9, "disagree": 0}, "on_each_pair's_order": {"agree": 21, "disagree": 0, "too_close_to_tell": 15}, "mean_difference": -2.83, "mean_absolute_difference_as_percent_of_the_mean_size": 6.0, "mean_absolute_difference_in_changes_between_members_as_percent_of_their_mean_size": 25.4}, "LC-ωPBE-D3(BJ) against ωB97M-V": {"on_each_member's_sign": {"agree": 9, "disagree": 0}, "on_each_pair's_order": {"agree": 23, "disagree": 0, "too_close_to_tell": 13}, "mean_difference": -1.42, "mean_absolute_difference_as_percent_of_the_mean_size": 3.6, "mean_absolute_difference_in_changes_between_members_as_percent_of_their_mean_size": 31.4}, "ωB97M-V in C-PCM against ωB97M-V": {"on_each_member's_sign": {"agree": 9, "disagree": 0}, "on_each_pair's_order": {"agree": 22, "disagree": 0, "too_close_to_tell": 14}, "mean_difference": -3.57, "mean_absolute_difference_as_percent_of_the_mean_size": 12.3, "mean_absolute_difference_in_changes_between_members_as_percent_of_their_mean_size": 134.0}}}, {"quantity": "the path's highest free energy above the separate reactants at 25 °C, in kJ/mol", "methods_and_checks": ["Each cluster is a free molecule, whose name gives the bond that breaks after a dash, or as atoms 1 and 2 of its SMILES, and one step's rate isn't a film's etch rate. The functionals' values are def2-TZVPD single points by PySCF 2.15.1, in SMD water unless another continuum is named, on B3LYP-D4's structures, which a learned potential proposed, and with B3LYP-D4's vibrations. Any CCSD(T) is Psi4 1.11's DLPNO, with MP2's correction to the basis limit and ωB97M-V's solvation. The separate reactants are the cluster alone, and the etchant with its waters, each at 1 mol/L but for water, which is pure. Every method's barrier is along the path whose top is the lowest found by ωB97M-V, though it may start from a minimum beside that path, and every method's highest free energy is on that same path, which needn't be the lowest by the other methods. These calculations missed their check against measurements. ωB97M-V's barriers are 13 kJ/mol (17%) off on average for molecules in water, and order 49 of 53 clearly different pairs rightly, but its differences are about as far off as the measured ones are large. Against films' etch rates it's 27 kJ/mol (30%) off for Si, Ge and their compounds, and 44 (54%) too low for metals' oxides. It orders only 24 of 35 clear pairs of films rightly, and wrongly makes nitride faster than silica in dilute HF, and Ge slower than Si in H₂O₂.", "A metal starts with at most four neighbours here, fewer than it has in many solids, and so may react far more easily than its film. Its levels include its uptake of water, which is taken to be fast, so they aren't like for like with a nonmetal's. It can take up only the case's own few waters, which it shares with any second metal, so it may still have too few.", {"for": ["OH⁻"], "about": "Water's own path also runs in such a bath, so a barrier above water's doesn't mean that this etchant slows the step."}, {"for": ["HF with H₃O⁺", "HCl"], "about": "The etchant's parts start together, and the cost of bringing them together from a dilute bath is left out."}], "members": [{"member": "water", "ωB97M-V": -49.9, "PBE0-D3(BJ)": -33.3, "r²SCAN-D4": -61.2, "LC-ωPBE-D3(BJ)": -44.5, "ωB97M-V in C-PCM": -59.8}, {"member": "OH⁻", "ωB97M-V": -93.9, "PBE0-D3(BJ)": -72.1, "r²SCAN-D4": -102.6, "LC-ωPBE-D3(BJ)": -82.6, "ωB97M-V in C-PCM": -116.1}, {"member": "HF", "ωB97M-V": -74.0, "PBE0-D3(BJ)": -54.0, "r²SCAN-D4": -85.8, "LC-ωPBE-D3(BJ)": -66.8, "ωB97M-V in C-PCM": -84.5}, {"member": "F⁻", "ωB97M-V": -63.0, "PBE0-D3(BJ)": -42.6, "r²SCAN-D4": -74.1, "LC-ωPBE-D3(BJ)": -51.6, "ωB97M-V in C-PCM": -85.3}, {"member": "HF₂⁻", "ωB97M-V": -67.2, "PBE0-D3(BJ)": -51.3, "r²SCAN-D4": -82.8, "LC-ωPBE-D3(BJ)": -58.6, "ωB97M-V in C-PCM": -91.0}, {"member": "HF with H₃O⁺", "ωB97M-V": -130.7, "PBE0-D3(BJ)": -92.7, "r²SCAN-D4": -129.8, "LC-ωPBE-D3(BJ)": -113.5, "ωB97M-V in C-PCM": -145.7}, {"member": "H₃PO₄", "ωB97M-V": -99.5, "PBE0-D3(BJ)": -85.0, "r²SCAN-D4": -111.1, "LC-ωPBE-D3(BJ)": -96.3, "ωB97M-V in C-PCM": -110.0}, {"member": "HCl", "ωB97M-V": -108.2, "PBE0-D3(BJ)": -85.0, "r²SCAN-D4": -106.0, "LC-ωPBE-D3(BJ)": -99.5, "ωB97M-V in C-PCM": -128.1}, {"member": "H₂O₂, keeping its O–O bond", "ωB97M-V": -40.7, "PBE0-D3(BJ)": -28.0, "r²SCAN-D4": -59.0, "LC-ωPBE-D3(BJ)": -35.8, "ωB97M-V in C-PCM": -52.7}], "agreement": {"margin": 4.0, "all methods": {"on_each_member's_sign": {"agree": 9, "disagree": 0}, "on_each_pair's_order": {"agree": 30, "disagree": 3, "too_close_to_tell": 3}}, "PBE0-D3(BJ) against ωB97M-V": {"on_each_member's_sign": {"agree": 9, "disagree": 0}, "on_each_pair's_order": {"agree": 34, "disagree": 0, "too_close_to_tell": 2}, "mean_difference": 20.3, "mean_absolute_difference_as_percent_of_the_mean_size": 25.2, "mean_absolute_difference_in_changes_between_members_as_percent_of_their_mean_size": 22.5}, "r²SCAN-D4 against ωB97M-V": {"on_each_member's_sign": {"agree": 9, "disagree": 0}, "on_each_pair's_order": {"agree": 32, "disagree": 1, "too_close_to_tell": 3}, "mean_difference": -9.48, "mean_absolute_difference_as_percent_of_the_mean_size": 12.6, "mean_absolute_difference_in_changes_between_members_as_percent_of_their_mean_size": 21.8}, "LC-ωPBE-D3(BJ) against ωB97M-V": {"on_each_member's_sign": {"agree": 9, "disagree": 0}, "on_each_pair's_order": {"agree": 35, "disagree": 0, "too_close_to_tell": 1}, "mean_difference": 8.66, "mean_absolute_difference_as_percent_of_the_mean_size": 10.7, "mean_absolute_difference_in_changes_between_members_as_percent_of_their_mean_size": 14.0}, "ωB97M-V in C-PCM against ωB97M-V": {"on_each_member's_sign": {"agree": 9, "disagree": 0}, "on_each_pair's_order": {"agree": 33, "disagree": 2, "too_close_to_tell": 1}, "mean_difference": -16.2, "mean_absolute_difference_as_percent_of_the_mean_size": 20.1, "mean_absolute_difference_in_changes_between_members_as_percent_of_their_mean_size": 19.3}}}, {"quantity": "the free energy of the whole reaction with the neutral reagent, between separate molecules with no explicit water at 25 °C, in kJ/mol", "methods_and_checks": ["Each cluster is a free molecule, whose name gives the bond that breaks after a dash, or as atoms 1 and 2 of its SMILES, and one step's rate isn't a film's etch rate. The functionals' values are def2-TZVPD single points by PySCF 2.15.1, in SMD water unless another continuum is named, on B3LYP-D4's structures, which a learned potential proposed, and with B3LYP-D4's vibrations. Any CCSD(T) is Psi4 1.11's DLPNO, with MP2's correction to the basis limit and ωB97M-V's solvation. The separate reactants are the cluster alone, and the etchant with its waters, each at 1 mol/L but for water, which is pure.", "Against eight measured equilibria, ωB97M-V's net reactions are 28 kJ/mol (109%) too favourable for the four in which HF replaces a borate's OH, and 6 (47%) off on average for the rest.", {"for": ["HF"], "about": "Against the NBS tables (Wagman et al., J. Phys. Chem. Ref. Data 11, Suppl. 2, 1982), ωB97M-V in SMD hydrates a lone HF 14 kJ/mol (43%) too weakly, and a water 4 kJ/mol (16%) too strongly, which by itself makes the side with HF too high."}], "members": [{"member": "water", "ωB97M-V": -1.9, "PBE0-D3(BJ)": 1.1, "r²SCAN-D4": 1.7, "LC-ωPBE-D3(BJ)": -0.6, "CCSD(T)": 2.1, "ωB97M-V in C-PCM": 3.3}, {"member": "HF", "ωB97M-V": -43.4, "PBE0-D3(BJ)": -39.4, "r²SCAN-D4": -41.5, "LC-ωPBE-D3(BJ)": -44.3, "CCSD(T)": -36.9, "ωB97M-V in C-PCM": -36.3}, {"member": "H₃PO₄", "ωB97M-V": -45.0, "PBE0-D3(BJ)": -45.0, "r²SCAN-D4": -43.3, "LC-ωPBE-D3(BJ)": -45.5, "CCSD(T)": -40.7, "ωB97M-V in C-PCM": -33.8}, {"member": "HCl", "ωB97M-V": -90.9, "PBE0-D3(BJ)": -92.1, "r²SCAN-D4": -87.5, "LC-ωPBE-D3(BJ)": -87.7, "CCSD(T)": -86.2, "ωB97M-V in C-PCM": -85.2}, {"member": "H₂O₂, keeping its O–O bond", "ωB97M-V": 11.8, "PBE0-D3(BJ)": 13.7, "r²SCAN-D4": 10.5, "LC-ωPBE-D3(BJ)": 15.4, "CCSD(T)": 16.4, "ωB97M-V in C-PCM": 17.1}, {"member": "oxalic acid", "ωB97M-V": -42.1, "PBE0-D3(BJ)": -43.2, "r²SCAN-D4": -41.8, "LC-ωPBE-D3(BJ)": -41.8, "CCSD(T)": -37.6, "ωB97M-V in C-PCM": -36.1}], "agreement": {"margin": 4.0, "all methods": {"on_each_member's_sign": {"agree": 5, "disagree": 0, "too_close_to_tell": 1}, "on_each_pair's_order": {"agree": 12, "disagree": 0, "too_close_to_tell": 3}}, "PBE0-D3(BJ) against ωB97M-V": {"on_each_member's_sign": {"agree": 5, "disagree": 0, "too_close_to_tell": 1}, "on_each_pair's_order": {"agree": 12, "disagree": 0, "too_close_to_tell": 3}, "mean_difference": 1.1, "mean_absolute_difference_as_percent_of_the_mean_size": 4.8, "mean_absolute_difference_in_changes_between_members_as_percent_of_their_mean_size": 6.2}, "r²SCAN-D4 against ωB97M-V": {"on_each_member's_sign": {"agree": 5, "disagree": 0, "too_close_to_tell": 1}, "on_each_pair's_order": {"agree": 12, "disagree": 0, "too_close_to_tell": 3}, "mean_difference": 1.6, "mean_absolute_difference_as_percent_of_the_mean_size": 5.2, "mean_absolute_difference_in_changes_between_members_as_percent_of_their_mean_size": 5.3}, "LC-ωPBE-D3(BJ) against ωB97M-V": {"on_each_member's_sign": {"agree": 5, "disagree": 0, "too_close_to_tell": 1}, "on_each_pair's_order": {"agree": 12, "disagree": 0, "too_close_to_tell": 3}, "mean_difference": 1.17, "mean_absolute_difference_as_percent_of_the_mean_size": 4.2, "mean_absolute_difference_in_changes_between_members_as_percent_of_their_mean_size": 5.4}, "CCSD(T) against ωB97M-V": {"on_each_member's_sign": {"agree": 5, "disagree": 0, "too_close_to_tell": 1}, "on_each_pair's_order": {"agree": 12, "disagree": 0, "too_close_to_tell": 3}, "mean_difference": 4.77, "mean_absolute_difference_as_percent_of_the_mean_size": 12.2, "mean_absolute_difference_in_changes_between_members_as_percent_of_their_mean_size": 2.1}, "ωB97M-V in C-PCM against ωB97M-V": {"on_each_member's_sign": {"agree": 5, "disagree": 0, "too_close_to_tell": 1}, "on_each_pair's_order": {"agree": 12, "disagree": 0, "too_close_to_tell": 3}, "mean_difference": 6.75, "mean_absolute_difference_as_percent_of_the_mean_size": 17.2, "mean_absolute_difference_in_changes_between_members_as_percent_of_their_mean_size": 5.5}}}]}